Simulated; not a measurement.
{"formula": "Ni3Pd", "space_group": "Pmm2", "property": "magnetic moments under pressure", "method": {"name": "r²SCAN, from cells of slightly less and more volume with the shape and atoms relaxed, at 0 K", "program": "dft", "known_error": "In our tests of r²SCAN on three strongly magnetic metals, the net moment's fall with pressure was within 12% of the measured one in two of them, but three times too small in YFe₂, and in 29 crystals whose d ln m/d ln V was 1 or more, another meta-GGA found no magnetic order in half, and typically differed by a factor of two in the rest."}, "notes": ["The remaining notes are on the crystal's structure and ground state.", "r²SCAN can give a metal moments that are too large, or that the real one lacks, and can choose the wrong order."], "caution": "Some of these results are doubtful; see the notes after them.", "values": {"log_moment_slope_with_log_volume": null, "hydrostatic_bulk_modulus_GPa": null}, "structure": {"cell": {"a": 2.589, "b": 4.175, "c": 4.392}, "sites": [["Ni", "1a", 0, 0, 0], ["Ni", "1b", 0, 0.5, 0.3301], ["Ni", "1c", 0.5, 0, 0.4869], ["Pd", "1d", 0.5, 0.5, 0.8315]], "relaxed_in": "r²SCAN", "starting_structure": "a calculated one from the Alexandria database"}, "ground_state": {"method": "r²SCAN", "program": "dft", "energy_above_hull_meV_per_atom": 110, "magnetic_order": "ferromagnetic"}, "notes_on_the_results": {"notes": ["Under pressure the cell's shape doesn't follow smoothly, so the numbers that follow may be far off, and don't count as results. With 2% less and more volume (steps of 0.02 in ln V), and the shape and atoms relaxed, in the same magnetic order, the pressure changes by +21.17 and −13.12 GPa, which is a bulk modulus of 857 GPa. Each 1% of volume changes a by 1.58%, b by −1.28% and c by 0.70%. The integral of the spin density's size, which is 0.81 μB per atom, changes by −3.37% when squeezed and by +0.46% when stretched. Those make no single slope, as where the spin state changes. The squeezed side alone gives a d ln m/d ln V of 1.68 and the stretched side 0.23, and neither counts as a result.", "Its elastic constants didn't settle whether the structure is mechanically stable, and these results are for it with its symmetry kept.", "The remaining notes are on the crystal's structure and ground state.", "Another structure of this formula, one built by analogy with a form of Ni₃Pt, in space group Pm-3m, lies 66 meV per atom below the crystal."]}, "run_times": {"this_property": ["r²SCAN relaxation in a fixed cell, 8 runs (4 atoms, 4,356 k-points, spin-polarised): from 26 s (1 step) to 2.3 min (6 steps) on 16 vCPUs, summing to 12 min."]}}